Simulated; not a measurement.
{"formula": "K3PuO4", "space_group": "Cmmm", "property": "effective masses", "method": {"name": "r²SCAN without spin–orbit coupling or phonons, as the bare bands' conductivity masses, averaged over each edge's carriers at 300 K", "program": "The DFT code and BoltzTraP2 26.3.1"}, "notes": ["A carrier's mass is the harmonic mean over directions.", "The distance to the next band is the least at one k-point, among the states within 0.1 eV of the edge.", "The moments are held in their order, which a real crystal may have lost at 300 K. Another order, even of nearly the same energy, can halve or double a heavy mass.", "Values are capped at 50 mₑ. A heavier mass is only rough, and the interpolation's noise can make it far too light.", "In reality an actinide's 5f bands are much changed by spin–orbit coupling and by correlation, which are left out, so the figures for any edge that is made of them are only a rough guide.", "The remaining notes are on the crystal's structure and ground state.", "A partly filled 5f shell has several states in r²SCAN, and a calculation can end in one that is up to 0.1 eV per atom above the lowest, with another gap and another ranking of the magnetic orders.", "r²SCAN puts the filled 5f levels of plutonium too high and the empty ones too low, so the real gap may be much wider than r²SCAN's, as it was by 1.5 to 2 eV in our tests of three dioxides.", "r²SCAN can choose the wrong magnetic order, or give one to a crystal that really has none."], "caution": "Some of these results are doubtful; see the notes after them.", "structure": {"cell": {"a": 7.325, "b": 10.785, "c": 3.561}, "sites": [["K", "2a", 0, 0, 0], ["K", "4f", 0.25, 0.25, 0.5], ["Pu", "2b", 0.5, 0, 0], ["O", "4h", 0.2958, 0, 0.5], ["O", "4i", 0, 0.3192, 0]], "relaxed_in": "r²SCAN", "starting_structure": "a calculated one from the Open Quantum Materials Database"}, "values": {"electron_mass_mₑ": 49, "electron_masses_by_direction_mₑ": {"along b": 25, "along a": "over 50", "along c": "over 50"}, "electron_density_of_states_mass_mₑ": 23, "effective_density_of_conduction_states_at_300_K_per_cm3": 2.8e+21, "distance_to_the_next_conduction_band_of_its_spin_eV": 0.08, "hole_mass_mₑ": 7.0, "hole_masses_by_direction_mₑ": {"along c": 2.6, "along a": 38, "along b": "over 50"}, "hole_density_of_states_mass_mₑ": 11, "effective_density_of_valence_states_at_300_K_per_cm3": 9.7e+20, "distance_to_the_next_valence_band_of_its_spin_eV": 0.0}, "ground_state": {"method": "r²SCAN", "program": "dft", "energy_above_hull_meV_per_atom": 0, "magnetic_order": "antiferromagnetic"}, "notes_on_the_results": {"notes": ["Electrons: 24.8 mₑ along b, 51 along a and 790 along c, with a harmonic mean of 49.2. Their density-of-states mass, with all bands and valleys, is 22.9 mₑ. At the edge's own wavevector, the next band of its spin lies 0.22 eV higher. Among the states within 0.1 eV of the edge, that vertical distance falls to about 0.08 eV.", "Holes: 2.56 mₑ along c, 37.6 along a and 96 along b, with a harmonic mean of 7.02. Their density-of-states mass, with all bands and valleys, is 11.4 mₑ. At the edge's own wavevector, the next band of its spin lies 0.13 eV lower. Among the states within 0.1 eV of the edge, that vertical distance falls to zero.", "The gap of these bands, 1.27 eV, is well under HSE06's, 3.12, so their edges may be other states than the real ones, or have other shapes.", "The magnetic cell is twice as large as the crystal's primitive cell. That folds the bands, so the next band can be the same one, brought from another wavevector.", "The remaining notes are on the crystal's structure and ground state.", "The ground state's moments on plutonium are the spins alone, without the orbital moments that spin–orbit coupling brings. The real moments on plutonium, and their order, may be quite different, or they may vanish."], "on_the_method": {"known_error": "We have no test on magnets or on bands as narrow as its electrons' and holes', whose masses depend strongly on the functional, and whose real carriers often hop as small polarons."}}, "run_times": {"this_property": ["r²SCAN single point with band energies, 6 runs (16 atoms, 144 k-points, spin-polarised): from 8 s (bands at 2 k-points) to 91 s (bands at 320 k-points) on 16 vCPUs, summing to 3.0 min.", "BoltzTraP2, band interpolation and Boltzmann transport (16 atoms, 10 bands, 371 irreducible k-points): 6 s on 4 vCPUs (AMD EPYC).", "Together these used 48 vCPU-minutes."]}}